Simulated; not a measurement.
{"formula": "TlBiMnBr6", "space_group": "P-31c", "property": "refractive index and optical absorption", "method": {"name": "r²SCAN+U+rVV10 by independent particles, moved to HSE06's gap, without excitons, local fields, phonons or spin–orbit coupling", "program": "dft", "known_error": "We have no test on magnets, and in our tests on 54 other crystals with direct gaps over 1.2 eV, it missed the refractive index measured below the gap by 3% on average."}, "notes": ["In a magnet one shift for all transitions is crude, and those within an ion's own shell, which colour many such crystals, are missing.", "The onsets share the error of HSE06's gap. In our tests on 44 magnetic insulators of 3d metals, HSE06 missed the measured gap, mostly an edge of absorption, by 0.7 eV on average, and was usually too wide.", "The remaining notes are on the crystal's structure and ground state.", "In our tests on five chlorides and bromides, the gap in r²SCAN with a U was up to 1.5 eV too narrow.", "With spin–orbit coupling a gap in r²SCAN+U+rVV10 is usually too narrow, so it needn't be nearer the real one than the gap without.", "r²SCAN+U+rVV10 can choose the wrong magnetic order, or give one to a crystal that really has none."], "caution": "Some of these results are doubtful; see the notes after them.", "structure": {"cell": {"a": 7.189, "c": 13.855}, "sites": [["Tl", "2b", 0, 0, 0], ["Bi", "2c", "1/3", "2/3", 0.25], ["Mn", "2d", "2/3", "1/3", 0.25], ["Br", "12i", 0.0178, 0.3805, 0.634]], "relaxed_in": "r²SCAN+U+rVV10 (U = 1.7 eV on Mn)", "starting_structure": "a calculated one from the Alexandria database"}, "values": {"refractive_index_at_long_wavelengths": 2.12, "electronic_permittivity": 4.5, "refractive_index_at_589_nm": 2.23, "refractive_index_at_589_nm_by_polarisation": {"across c": 2.24, "along c": 2.2}, "birefringence_at_long_wavelengths": 0.035, "birefringence_at_589_nm": 0.042, "abbe_number": 13, "onset_of_direct_absorption_at_1_per_μm_eV": 3.71, "onset_above_band_gap_eV": 0.03, "onset_of_direct_absorption_at_10_per_μm_eV": 3.93, "direct_absorption_at_589_nm_per_μm": 0, "efficiency_of_an_ideal_solar_cell_0.5_μm_thick_by_direct_absorption_percent": 0.5}, "ground_state": {"method": "r²SCAN+U+rVV10", "program": "dft", "energy_above_hull_meV_per_atom": 32, "magnetic_order": "antiferromagnetic", "kind_of_order_is_decided_in_this_method": false}, "notes_on_the_results": {"notes": ["Every transition is moved up by 0.40 eV, which makes the least direct gap 3.67 eV, as in HSE06. That is also its band gap.", "The transition across r²SCAN+U+rVV10's least direct gap, at Γ, is allowed: its Kane energy 2|p|²/m is 1.70 eV, as a mean over polarisations (0.00 across c and 5.1 along c).", "The polarisations' onsets lie close together: their spread, from where one reaches 1 per μm to where all do, is 0.04 eV.", "Up to 11 eV, the mean ε₂, smoothed by 0.1 eV, has peaks of 7.0 at 4.8 eV and 7.2 at 5.4 eV.", "Spin–orbit coupling, which is left out, narrows the band gap by an estimated 1.00 eV, and may move the onsets by as much. The Abbe number would be lower, with the edge so near to blue light. A solar cell's efficiency could be far from this one.", "The remaining notes are on the crystal's structure and ground state.", "The magnetic order is undecided, since the lowest states are too close to rank with confidence. The spins lie 7.2 Å or more apart and hardly couple, so they would be paramagnetic at all but the lowest temperatures.", "The gap depends on the order: in r²SCAN+U+rVV10 and on the same k-points, another state, with a net moment of 5.0 μB per formula unit, has a gap that is 0.17 eV narrower."]}, "run_times": {"this_property": ["HSE06 single point with band energies (18 atoms, 12 k-points, bands at 5 k-points, spin-polarised): 3.8 min on 16 vCPUs (Intel Xeon).", "PBEsol+U single point (18 atoms, 2×2×2 k-mesh, spin-polarised): 13 s on 4 vCPUs (Intel Xeon).", "HSE06 single point (18 atoms, 12 k-points, spin-polarised): 17 s on 16 vCPUs (AMD EPYC).", "r²SCAN+U+rVV10 single point with independent-particle optics (18 atoms, 75 k-points, 201 bands, k·p interpolation between the k-points, spin-polarised): 43 s on 16 vCPUs (AMD EPYC).", "r²SCAN+U+rVV10 single point with independent-particle optics (18 atoms, 75 k-points, 1 k-point for the optics, 53 empty bands, spin-polarised): 44 s on 16 vCPUs (AMD EPYC).", "Together these used 89 vCPU-minutes."]}}